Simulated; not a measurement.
{"formula": "Cs2CuBr4", "space_group": "Pnma", "property": "band gap and magnetic moments under pressure", "method": {"name": "r²SCAN+rVV10, from cells of slightly less and more volume with the shape and atoms relaxed, at 0 K", "program": "dft", "known_error": "In our tests of r²SCAN on nine mostly stiff crystals without moments, the gap's dE/d ln V was on average 1.0 eV from the measured one and its dE/dP 7 meV per GPa, though a soft crystal's error per GPa can be many times that, and those tests say nothing of a magnet's slopes."}, "notes": ["The remaining notes are on the crystal's structure and ground state.", "Without a U, the gap in r²SCAN+rVV10 of a compound with moments on an open d shell can be several times too narrow.", "r²SCAN+rVV10 can choose the wrong magnetic order, or give one to a crystal that really has none."], "values": {"gap_slope_with_pressure_meV_per_GPa": -107, "gap_slope_with_log_volume_eV": 1.6, "least_direct_gap_slope_with_log_volume_eV": 1.64, "log_moment_slope_with_log_volume": 0.11, "hydrostatic_bulk_modulus_GPa": 14.9}, "structure": {"cell": {"a": 10.092, "b": 7.846, "c": 12.761}, "sites": [["Cs", "4c", 0.0069, 0.25, 0.1658], ["Cs", "4c", 0.1267, 0.25, 0.6077], ["Cu", "4c", 0.2299, 0.25, 0.9197], ["Br", "4c", -0.0023, 0.25, 0.8799], ["Br", "4c", 0.3474, 0.25, 0.0816], ["Br", "8d", 0.203, 0.0183, 0.3554]], "relaxed_in": "r²SCAN+rVV10", "starting_structure": "a measured one from the Crystallography Open Database"}, "ground_state": {"method": "r²SCAN+rVV10", "program": "dft", "energy_above_hull_meV_per_atom": 11, "band_gap_eV": 0.55, "magnetic_order": "antiferromagnetic"}, "notes_on_the_results": {"notes": ["With 2% less and more volume (steps of 0.02 in ln V), and the shape and atoms relaxed, in the same magnetic order, the pressure changes by +0.32 and −0.28 GPa, which is a bulk modulus of 14.9 GPa. Each 1% of volume changes a by 0.33%, b by 0.36% and c by 0.31%.", "The r²SCAN+rVV10 gap changes by −33 meV when squeezed and by +31 meV when stretched, so dE/d ln V is 1.60 eV and dE/dP is −107.3 meV per GPa.", "The least direct gap changes by −34 meV when squeezed and by +32 meV when stretched, so its dE/d ln V is 1.64 eV and its dE/dP is −110.1 meV per GPa.", "The integral of the spin density's size, which is 0.15 μB per atom, changes by −0.23% when squeezed and by +0.22% when stretched, so d ln m/d ln V is 0.11."]}, "run_times": {"this_property": ["r²SCAN+rVV10 relaxation in a fixed cell, 9 runs (56 atoms, 24 k-points, spin-polarised): from 2.3 min (3 steps) to 4.0 min (5 steps) on 16 vCPUs (AMD EPYC), summing to 27 min.", "r²SCAN+rVV10 single point with band energies, 3 runs (56 atoms, 24 k-points, bands at 24 k-points, spin-polarised): 2.1 to 2.3 min each on 16 vCPUs (AMD EPYC), summing to 6.7 min.", "Together these used 9.0 vCPU-hours."]}}